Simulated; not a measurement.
{"formula": "BaCu2Sb2", "space_group": "P4/nmm", "property": "plasma frequency and Fermi velocity", "method": {"name": "r²SCAN", "program": "The DFT code and BoltzTraP2 26.3.1", "known_error": "In our tests on 28 metals, its plasma frequencies missed the measured ones by 13% in the median and were mostly too high, most of all in the magnets Fe and FeSn, at 1.7 and 2.6 times the measured."}, "notes": ["BoltzTraP2 interpolated the bands from 594 irreducible k-points. The sums over the Fermi surface are at 300 K, without spin–orbit coupling. The plasma frequency is Drude's, unscreened. All electrons are taken to have one mean free path λ, which isn't calculated. Correlations that make electrons heavier are left out."], "values": {"plasma_frequency_eV": 4.51, "rms_fermi_velocity_1e5_m_per_s": 7.79, "resistivity_times_mean_free_path_1e-16_ohm_m2": 19.9, "lowest_plasma_frequency_eV": 2.29, "highest_plasma_frequency_eV": 5.29, "resistivity_times_mean_free_path_along_best_axis_1e-16_ohm_m2": 14.9, "resistivity_times_mean_free_path_along_worst_axis_1e-16_ohm_m2": 61.2}, "structure": {"origin_choice": 2, "cell": {"a": 4.695, "c": 10.714}, "sites": [["Ba", "2c", 0.25, 0.25, 0.239], ["Cu", "2a", 0.75, 0.25, 0], ["Cu", "2c", 0.25, 0.25, 0.6265], ["Sb", "2b", 0.75, 0.25, 0.5], ["Sb", "2c", 0.25, 0.25, 0.8745]], "relaxed_in": "r²SCAN", "starting_structure": "a calculated one from the Materials Project"}, "ground_state": {"method": "r²SCAN", "program": "dft", "energy_above_hull_meV_per_atom": 0, "magnetic_order": "none"}, "notes_on_the_results": {"notes": ["The plasma frequency is 5.29 eV in the ab plane and 2.29 along c, with a root mean square of 4.51.", "The resistivity times λ is 14.9 × 10⁻¹⁶ Ω m² in the ab plane and 61.2 along c, with a harmonic mean of 19.9."]}, "run_times": {"this_property": ["r²SCAN single point with band energies (10 atoms, 196 k-points, bands at 40 k-points): 24 s on 4 vCPUs (Intel Xeon).", "r²SCAN single point with band energies, 6 runs (10 atoms, 196 k-points): from 8 s (bands at 98 k-points) to 40 s (bands at 320 k-points) on 16 vCPUs, summing to 2.4 min.", "BoltzTraP2, band interpolation and Boltzmann transport, 4 runs (10 atoms, 6 bands): from 6 s (40 irreducible k-points) to 8 s (228 irreducible k-points) on 4 vCPUs (Intel Xeon), summing to 27 s.", "Together these used 42 vCPU-minutes."]}}